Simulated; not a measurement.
{"material": "amorphous SiO₂/largely crystalline HfO₂ with an oxide layer of 75% Ce and 25% Sr", "family": "dipole layers between amorphous silica and largely crystalline hafnia", "design": {"dopant": "Sr", "codopant": "Ce", "share": 75}, "added_cations_1e14_per_cm2": {"Ce": 5.44, "Sr": 1.81}, "method": "Learned potentials made this structure. NEP89 quenched the two films, and PET-MAD relaxed them, and then, with every mass set to 25 u, melted the middle of the stack at 5000 K, held it at 3200 K for 4.5 ps, cooled it to 1400 K in 9 ps and then to 100 K, and relaxed it. r²SCAN at 500 eV (PAW, Γ point, dipole correction) then relaxed it for up to 12 steps, towards 0.12 eV/Å. Atoms tagged 0 stayed where the potentials put them, and those tagged 2 moved as one body. The undoped stacks' and crystalline oxides' values were calculated beforehand in the DFT code, with the same PAW files. A threshold shift is the vacuum step of a blank, which is the same stack with a layer of HfO₂, less this stack's.", "check_against_measurements": "This method missed its check: for six elements, differences between mean shifts were 0.32 V off, where 0.25 was allowed and predicting no change gives 0.44. That supports a large change's direction, and not its size. The other quantities are unchecked. No measured shift was compared for Ce. Measured with Sr alone, in other stacks: the most negative of five caps of unknown dose (Kirsch et al., Applied Physics Letters, 2008), whose shifts were 0.25 to 0.6 V in size (Sivasubramani et al., VLSI Symposium 2007).", "limits": "There is no silicon channel, gate metal or fixed charge, and the layer was put at the interface by hand. The potentials have no explicit long-range electrostatics. PET-MAD's energies favour large dipoles more than r²SCAN's do, so it probably exaggerates differences between layers. The slab's free faces can set its gap. The melt's height is fixed by an assumed volume for each oxide, which the added thickness mostly repeats.", "note": "This is one small glass. Its step scatters from glass to glass by 0.6 to 1.2 V, depending on the layer, so only the mean of many is a prediction. A state's shares are as the DFT code divides it among the atoms, and another division would give other shares.", "zero_of_the_shifts": "The blank only adds HfO₂ to HfO₂, which should shift nothing, yet its vacuum step lies 0.26 ± 0.05 V from that of the stack with no layer, for an unknown cause. So the zero of these shifts is unsure by about that much, and those from the blank were mostly more negative than the measured ones.", "threshold_shift_of_all_cells_V": {"mean": -0.599, "standard_error": 0.063, "cells": 122, "mean_from_the_stack_with_no_layer": -0.347}, "r2SCAN": {"vacuum_step_hafnia_less_silica_eV": -0.911, "slab_gap_eV": 0.99, "highest_filled_state_shares": {"O": 0.95, "Si": 0.0, "Hf": 0.05, "Ce": 0.0, "Sr": 0.0}, "lowest_empty_state_shares": {"O": 0.03, "Si": 0.0, "Hf": 0.0, "Ce": 0.97, "Sr": 0.0}, "threshold_shift_V": -0.947, "largest_force_left_eV_per_angstrom": 0.065, "dopants": {"Ce": {"effective_coordination_number": 5.04, "oxygen_bond_angstrom": 2.249, "share_of_its_oxygens_on_Si": 0.56, "share_of_its_oxygens_on_Hf": 0.4}, "Sr": {"effective_coordination_number": 6.04, "oxygen_bond_angstrom": 2.58, "share_of_its_oxygens_on_Si": 0.73, "share_of_its_oxygens_on_Hf": 0.55}}, "Si_O_Si_bridges": 39, "oxygens_on_one_Si": 18, "O_O_bonds": 0}, "structure_from_the_learned_potentials": {"cell_angstrom": [10.5, 10.5, 29.0], "elements": "O O Si O Si O O O O O Si Si O O O O O O O Si O O Si O O O O O Si O O O O Si O Si O Si O O Si O O O Si O O O Si O Si Si Si Si Si O O O O O O O O O Si Si Si Si O Si O Si Hf O O O Hf Hf O O O O O O Hf Hf O O O O O O O O O O O O O O O Hf Hf O O Hf Hf O O Hf Hf O O O Hf O O Hf Hf Hf O Hf O O O O O Hf O O Hf Hf O Hf O O O O Hf Hf O O Hf Hf Ce O O Sr Ce O Ce O O Ce O O O Ce Ce O O O Sr O O O", "tags": "0001001101111000001110110011010100000101011001001011111111001111100000001122122121212221211112212222221121111222212211221121211222112111121211121111111111111111111111", "positions_angstrom": [[3.497, 2.172, 6.125], [4.709, 10.22, 8.452], [0.591, 2.062, 8.487], [7.407, 2.53, 9.258], [2.102, 1.363, 6.135], [1.678, 7.81, 5.027], [0.598, 1.96, 10.071], [7.946, 4.664, 10.588], [9.574, 1.588, 8.143], [8.656, 0.15, 10.258], [6.787, 4.021, 9.613], [1.542, 5.43, 10.614], [5.406, 4.127, 10.448], [1.025, 2.388, 5.47], [9.637, 4.157, 6.218], [4.038, 8.484, 5.679], [7.383, 0.137, 8.094], [5.687, 0.768, 6.285], [3.965, 7.193, 13.298], [2.65, 5.232, 15.484], [0.172, 5.876, 9.833], [10.448, 8.305, 8.76], [4.482, 1.065, 9.414], [8.996, 3.938, 13.054], [1.365, 6.654, 7.408], [8.922, 6.267, 7.839], [8.568, 7.763, 10.174], [2.388, 8.082, 9.665], [2.509, 8.99, 5.785], [9.412, 7.304, 13.794], [2.26, 10.498, 5.26], [3.085, 1.515, 10.089], [4.19, 7.248, 8.056], [8.236, 1.189, 8.962], [9.948, 6.637, 5.492], [6.011, 10.142, 7.426], [7.526, 5.428, 5.798], [3.739, 7.149, 9.611], [5.747, 3.474, 6.2], [7.118, 2.615, 11.98], [4.978, 2.168, 6.739], [1.582, 6.217, 12.014], [1.9, 3.882, 11.042], [4.911, 2.234, 8.383], [9.001, 5.64, 6.347], [5.858, 0.78, 13.286], [5.216, 6.1, 6.16], [1.629, 1.094, 7.684], [1.92, 2.268, 10.933], [0.963, 3.523, 7.847], [8.2, 8.378, 13.766], [9.585, 6.962, 9.171], [5.686, 1.827, 12.065], [1.787, 0.651, 13.622], [8.955, 9.174, 10.992], [1.081, 0.842, 16.872], [2.993, 5.692, 9.864], [10.414, 9.011, 11.687], [6.573, 4.87, 8.253], [2.074, 9.091, 7.338], [6.73, 7.93, 14.261], [5.452, 0.933, 10.711], [4.797, 7.352, 10.787], [1.719, 1.642, 12.369], [7.72, 4.188, 12.151], [6.244, 4.941, 6.646], [4.938, 7.596, 6.688], [1.471, 7.997, 8.333], [6.199, 8.6, 6.96], [1.042, 6.544, 5.809], [1.518, 5.007, 5.525], [0.704, 3.779, 6.245], [9.766, 9.181, 19.841], [8.319, 3.656, 18.698], [6.281, 6.597, 22.158], [9.781, 4.074, 21.968], [6.436, 4.249, 19.529], [8.031, 5.481, 22.45], [8.027, 9.36, 23.904], [4.678, 8.344, 17.104], [6.281, 4.072, 21.966], [6.903, 2.728, 15.308], [2.781, 6.596, 22.159], [4.62, 8.096, 19.834], [4.53, 5.482, 22.45], [1.029, 0.234, 22.436], [8.034, 6.922, 23.97], [6.062, 2.854, 18.033], [9.78, 1.353, 22.15], [2.956, 2.852, 18.124], [8.087, 10.202, 20.301], [5.984, 5.647, 18.265], [3.9, 4.682, 14.573], [4.528, 9.361, 23.907], [4.531, 6.921, 23.973], [0.281, 0.466, 14.215], [6.278, 9.325, 21.954], [4.529, 4.108, 23.919], [9.781, 6.599, 22.148], [4.528, 1.666, 23.964], [9.781, 9.328, 21.952], [6.281, 8.071, 23.54], [0.64, 7.441, 17.573], [2.305, 7.853, 18.555], [2.781, 9.322, 21.953], [7.85, 2.459, 17.068], [6.263, 9.353, 19.782], [4.76, 9.554, 14.93], [7.198, 8.366, 18.293], [1.03, 5.482, 22.449], [9.781, 8.069, 23.535], [1.031, 4.108, 23.921], [1.03, 1.665, 23.966], [6.527, 5.108, 12.789], [2.781, 8.071, 23.541], [2.78, 1.348, 22.148], [4.63, 1.154, 16.508], [4.561, 1.582, 18.643], [9.781, 2.815, 23.548], [6.28, 2.814, 23.546], [1.008, 10.101, 20.242], [10.109, 10.258, 16.104], [8.029, 4.107, 23.922], [10.281, 5.661, 17.47], [2.779, 4.072, 21.965], [0.986, 8.683, 15.858], [8.552, 9.556, 14.858], [4.529, 0.232, 22.434], [1.026, 6.92, 23.97], [6.28, 1.349, 22.152], [9.825, 5.041, 19.42], [2.695, 3.978, 19.865], [8.03, 1.666, 23.968], [2.925, 9.309, 19.851], [0.629, 3.401, 19.016], [3.076, 5.793, 16.961], [1.156, 5.33, 20.377], [1.029, 9.36, 23.906], [1.048, 2.782, 17.182], [8.03, 0.235, 22.435], [4.0, 5.468, 19.977], [4.592, 2.976, 20.106], [4.33, 6.697, 18.301], [2.78, 2.814, 23.544], [4.515, 5.239, 12.166], [3.118, 0.04, 18.312], [2.455, 9.682, 13.287], [9.914, 5.02, 14.949], [3.106, 9.939, 16.246], [7.91, 9.137, 12.304], [1.074, 7.883, 13.257], [10.109, 7.273, 19.456], [9.668, 2.925, 16.308], [4.758, 2.51, 14.926], [1.684, 3.926, 15.69], [4.536, 0.136, 20.351], [6.061, 0.152, 18.322], [5.008, 8.846, 12.982], [6.557, 9.282, 16.534], [8.349, 0.563, 16.864], [4.529, 2.845, 12.6], [2.804, 1.267, 14.721], [8.477, 1.476, 13.646], [1.607, 6.307, 14.827], [10.012, 9.147, 17.818], [8.002, 5.423, 20.363]]}, "structure_after_r2SCAN": {"cell_angstrom": [10.5, 10.5, 29.0], "elements": "O O Si O Si O O O O O Si Si O O O O O O O Si O O Si O O O O O Si O O O O Si O Si O Si O O Si O O O Si O O O Si O Si Si Si Si Si O O O O O O O O O Si Si Si Si O Si O Si Hf O O O Hf Hf O O O O O O Hf Hf O O O O O O O O O O O O O O O Hf Hf O O Hf Hf O O Hf Hf O O O Hf O O Hf Hf Hf O Hf O O O O O Hf O O Hf Hf O Hf O O O O Hf Hf O O Hf Hf Ce O O Sr Ce O Ce O O Ce O O O Ce Ce O O O Sr O O O", "tags": "0001001101111000001110110011010100000101011001001011111111001111100000001122122121212221211112212222221121111222212211221121211222112111121211121111111111111111111111", "positions_angstrom": [[3.497, 2.172, 6.125], [4.709, 10.22, 8.452], [0.591, 2.062, 8.487], [7.417, 2.535, 9.265], [2.102, 1.363, 6.135], [1.678, 7.81, 5.027], [0.605, 1.961, 10.07], [7.934, 4.661, 10.612], [9.574, 1.588, 8.143], [8.654, 0.137, 10.263], [6.786, 4.022, 9.615], [1.565, 5.397, 10.568], [5.41, 4.106, 10.458], [1.025, 2.388, 5.47], [9.637, 4.157, 6.218], [4.038, 8.484, 5.679], [7.383, 0.137, 8.094], [5.687, 0.768, 6.285], [4.093, 7.171, 13.39], [2.597, 5.152, 15.443], [0.155, 5.868, 9.868], [10.448, 8.305, 8.76], [4.484, 1.062, 9.401], [8.995, 3.906, 13.06], [1.365, 6.654, 7.408], [8.922, 6.267, 7.839], [8.553, 7.755, 10.163], [2.39, 8.033, 9.662], [2.509, 8.99, 5.785], [9.432, 7.258, 13.768], [2.26, 10.498, 5.26], [3.096, 1.492, 10.107], [4.19, 7.248, 8.056], [8.236, 1.189, 8.962], [9.948, 6.637, 5.492], [6.011, 10.142, 7.426], [7.526, 5.428, 5.798], [3.708, 7.056, 9.583], [5.747, 3.474, 6.2], [7.138, 2.58, 11.997], [4.978, 2.168, 6.739], [1.774, 6.247, 11.917], [1.902, 3.86, 11.078], [4.911, 2.234, 8.383], [9.001, 5.64, 6.347], [5.89, 0.706, 13.213], [5.216, 6.1, 6.16], [1.629, 1.094, 7.684], [1.924, 2.244, 10.94], [0.963, 3.523, 7.847], [8.234, 8.345, 13.765], [9.585, 6.958, 9.169], [5.713, 1.79, 12.029], [1.832, 0.514, 13.553], [8.955, 9.158, 10.981], [1.112, 0.774, 16.833], [2.948, 5.596, 9.7], [10.415, 8.961, 11.668], [6.573, 4.87, 8.253], [2.074, 9.091, 7.338], [6.777, 7.868, 14.278], [5.488, 0.926, 10.666], [4.722, 7.2, 10.809], [1.69, 1.578, 12.359], [7.71, 4.159, 12.164], [6.244, 4.941, 6.646], [4.938, 7.596, 6.688], [1.471, 7.997, 8.333], [6.199, 8.6, 6.96], [1.042, 6.544, 5.809], [1.518, 5.007, 5.525], [0.704, 3.779, 6.245], [9.692, 9.085, 19.861], [8.3, 3.617, 18.642], [6.205, 6.499, 22.185], [9.705, 3.976, 21.995], [6.404, 4.122, 19.545], [7.955, 5.384, 22.477], [7.95, 9.263, 23.931], [4.634, 8.176, 17.023], [6.205, 3.975, 21.993], [6.884, 2.514, 15.359], [2.704, 6.499, 22.186], [4.592, 8.023, 19.789], [4.454, 5.385, 22.477], [0.953, 0.136, 22.463], [7.958, 6.824, 23.997], [6.13, 2.585, 18.181], [9.704, 1.256, 22.177], [2.863, 2.762, 18.2], [8.02, 10.148, 20.306], [5.855, 5.444, 18.225], [3.866, 4.594, 14.568], [4.452, 9.264, 23.935], [4.454, 6.823, 24.0], [0.36, 0.233, 14.176], [6.202, 9.227, 21.981], [4.452, 4.01, 23.946], [9.704, 6.502, 22.175], [4.452, 1.568, 23.992], [9.705, 9.23, 21.979], [6.205, 7.974, 23.568], [0.646, 7.324, 17.633], [2.278, 7.729, 18.648], [2.704, 9.225, 21.981], [7.865, 2.307, 17.102], [6.201, 9.292, 19.801], [4.954, 9.686, 15.035], [7.19, 8.23, 18.402], [0.953, 5.384, 22.476], [9.705, 7.972, 23.562], [0.955, 4.01, 23.948], [0.954, 1.568, 23.994], [6.507, 5.044, 12.828], [2.704, 7.973, 23.568], [2.703, 1.251, 22.176], [4.383, 1.3, 16.581], [4.481, 1.517, 18.694], [9.704, 2.718, 23.575], [6.204, 2.717, 23.573], [0.936, 9.992, 20.253], [10.161, 10.149, 16.139], [7.953, 4.01, 23.949], [10.264, 5.561, 17.464], [2.702, 3.975, 21.992], [1.07, 8.574, 15.904], [8.592, 9.504, 14.862], [4.452, 0.135, 22.461], [0.949, 6.823, 23.997], [6.204, 1.251, 22.179], [9.75, 4.964, 19.44], [2.598, 3.908, 19.914], [7.954, 1.568, 23.996], [2.865, 9.206, 19.896], [0.524, 3.31, 19.025], [2.93, 5.819, 16.899], [1.069, 5.238, 20.403], [0.953, 9.263, 23.934], [1.008, 2.709, 17.211], [7.954, 0.138, 22.462], [3.846, 5.427, 19.963], [4.532, 2.942, 20.12], [4.258, 6.594, 18.304], [2.704, 2.717, 23.571], [4.491, 5.21, 12.192], [3.062, -0.09, 18.335], [2.549, 9.578, 13.164], [9.864, 4.944, 14.998], [3.156, 9.848, 16.298], [7.924, 9.1, 12.31], [1.084, 7.822, 13.226], [10.059, 7.176, 19.465], [9.65, 2.768, 16.236], [4.737, 2.378, 14.881], [1.658, 3.842, 15.71], [4.482, 0.062, 20.364], [5.885, -0.064, 18.203], [5.072, 8.848, 13.058], [6.624, 9.097, 16.577], [8.382, 0.409, 16.957], [4.535, 2.777, 12.569], [2.851, 1.12, 14.639], [8.548, 1.452, 13.672], [1.564, 6.157, 14.661], [10.031, 9.039, 17.828], [7.92, 5.311, 20.379]]}, "run_times": ["melt and quench of 2 cells with the learned potential PET-MAD, 64 runs (166 atoms): 2,033 to 5,588 s each on 4 vCPUs (AMD EPYC, Intel Xeon).", "r²SCAN relaxation, 128 runs (166 atoms): 487 to 14,001 s each on 16 vCPUs (AMD EPYC, Intel Xeon).", "HSE06 single point, 4 runs (166 atoms): 531 to 1,068 s each on 16 vCPUs (AMD EPYC, Intel Xeon)."]}